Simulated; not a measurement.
{"formula": "LaAu3F12", "space_group": "R-3c", "property": "relaxed structure and formation energy", "method": {"name": "r²SCAN", "program": "our DFT code", "known_error": "On oxides and halides in our tests, it missed measured formation enthalpies by 0.07 eV per atom and volumes by 1% on average. Its competing phases and elements may have used any of our builds. Put on one zero, their energies agreed within 0.13 meV per atom in nine of ten, but about one magnetic run in fifty ended in another state."}, "notes": ["A learned potential took the relaxation's first steps, and DFT finished it. No distortion of lower symmetry was looked for, except any that an order of spins or orbitals brings, so the crystal may be unstable against one.", "The values with spin–orbit coupling rest on a further run, with no atom moved. All the others leave it out. In our tests on six compounds, our DFT code and VASP differed by 0.01 eV per atom on average in the coupling's effect on the formation energy.", "The hull is built from a list of measured and predicted phases of these elements, in the same method. Most of those were relaxed by a learned potential and then loosely by DFT, which in a few left the potential's cell as it was.", "In our tests the cohesive energies of 22 transition metals missed by 0.4 eV per atom on average, and a compound carries its elements' errors in proportion.", "A label such as F1 counts that element's sites, in the structure's order.", "The formation energy is relative to double hcp La, fcc Au and F₂ molecules.", "Our list of phases has no other structure of this formula, so none was compared.", "In our tests on compounds of Rh, Ir, Pd, Pt or Au with oxygen or a halogen, the gap in r²SCAN was typically 30 to 50% narrower than HSE06's, which may itself be too wide.", "With spin–orbit coupling a gap in r²SCAN is usually too narrow, so it needn't be nearer the real one than the gap without."], "caution": "Some of these results are doubtful; see the notes after them.", "structure": {"cell": {"a": 10.627, "c": 16.326}, "sites": [["La", "6a", 0, 0, 0.25], ["Au", "18e", 0.412, 0, 0.25], ["F", "18e", 0.2284, 0, 0.25], ["F", "18e", 0.5913, 0, 0.25], ["F", "36f", 0.0143, 0.1628, 0.8612]], "relaxed_in": "r²SCAN", "before_relaxation": {"source": "a measured one from the Crystallography Open Database", "space_group": "R-3c", "cell": {"a": 10.562, "c": 16.337}, "sites": [["La", "6a", 0, 0, 0.25], ["Au", "18e", 0.4106, 0, 0.25], ["F", "18e", 0.2297, 0, 0.25], ["F", "18e", 0.5898, 0, 0.25], ["F", "36f", 0.0128, 0.165, 0.8586]]}}, "values": {"formation_energy_eV_per_atom": -2.02, "energy_above_hull_meV_per_atom": 0, "cohesive_energy_eV_per_atom": 3.57, "band_gap_eV": 2.82, "gap_is_direct": true, "least_direct_gap_eV": 2.82, "density_g_per_cm3": 5.98, "volume_Å3_per_atom": 16.63, "magnetic_order": "none", "formation_energy_with_spin_orbit_eV_per_atom": -2.043, "band_gap_with_spin_orbit_eV": 2.69, "least_direct_gap_with_spin_orbit_eV": 2.69, "dimensions_of_bonding": 3, "is_polar": false, "nearest_neighbours_Å": {"Au–F": 1.91, "La–F": 2.43}, "neighbours": {"La": "9 F (3 at 2.43 and 6 at 2.46 Å) [LaF₉ tricapped trigonal prism]", "Au": "4 F (1 at 1.91, 2 at 1.93 and 1 at 1.95 Å) [AuF₄ square]", "F1": "1 Au at 1.95 Å and 1 La at 2.43 Å", "F2": "1 Au at 1.91 Å", "F3": "1 Au at 1.93 Å and 1 La at 2.46 Å"}, "lowest_mixture_of_other_formulas": [{"formula": "La2Au5F21", "space_group": "P4_12_12", "share_of_atoms": 0.875, "formation_energy_eV_per_atom": -2.143, "structure_is_from": "the Materials Project"}, {"formula": "AuF3", "space_group": "P6_122", "share_of_atoms": 0.125, "formation_energy_eV_per_atom": -1.152, "structure_is_from": "the Materials Project"}], "energy_above_that_mixture_meV_per_atom": -1}, "measured": ["Measured at an unlisted temperature: a = 10.562 Å and c = 16.337 Å (Graudejus and Müller, Zeitschrift für anorganische und allgemeine Chemie, 1996; COD 1510495). The relaxed volume is 1.2% larger. In the measured cell, the relaxed fractional coordinates put every atom within 0.06 Å of its measured place.", "Measured: volume 16.44 Å³/atom (diffraction)."], "notes_on_the_results": {"notes": ["Through its 9 F, La shares corners with 9 Au. Through its 4 F, Au shares corners with 3 La.", "The relaxed crystal is itself among the listed phases, one from the Materials Project, and the Materials Project or the COD lists a sample in its space group.", "No moments survive from a start with parallel spins.", "The band gap is direct, at Γ.", "Its band edges weren't searched for again with spin–orbit coupling, so its gap with that may be too wide."]}, "run_times": {"relaxation_and_ground_state": ["The learned potential PET-MAD, first guess at the structure, which DFT may not use (32 atoms): 11 s on 4 vCPUs (Intel Xeon).", "Our DFT code, r²SCAN single point, 3 runs (32 atoms): from 11 s (3×3×3 k-mesh) to 37 s (80 k-points) on 4 vCPUs, summing to 67 s.", "Our DFT code, r²SCAN relaxation (32 atoms, 3×3×3 k-mesh, 4 steps): 18 s on 4 vCPUs (AMD EPYC).", "Our DFT code, r²SCAN single point with band energies, 2 runs (32 atoms, 3×3×3 k-mesh): 21 s (bands at 15 k-points) and 29 s (bands at 27 k-points) on 4 vCPUs (Intel Xeon 6975P-C).", "Our DFT code, r²SCAN+SOC single point with band energies (32 atoms, 3×3×3 k-mesh, bands at 9 k-points): 88 s on 16 vCPUs (Intel Xeon).", "Together these used 33 vCPU-minutes."]}}